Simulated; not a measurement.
{"formula": "RbCaFe2Br8", "space_group": "P-1", "property": "electric field gradients and quadrupole couplings", "method": {"name": "r²SCAN+U+rVV10 (U = 2.5 eV on Fe)", "program": "dft", "known_error": "In our tests on 74 crystals, none a known magnet or with a U, 83 quadrupole couplings lay typically 10% from the measured ones, but small ones can be far off, and in four salts with nearly degenerate d orbitals Fe's Mössbauer splittings were mostly 1.6 to 3 times too large."}, "notes": ["The gradients are for atoms at rest. Vzz is the tensor's principal value of largest size. A coupling is the size of eQVzz/h, for the isotope's tabulated quadrupole moment Q (Stone, IAEA, INDC(NDS)-0833, 2021). A site's number counts its element's sites in the structure's order.", "The gradients are those of the magnetic state, whose order, uneven filling of the orbitals or slight distortion can give a site a gradient or an asymmetry that the structure's symmetry forbids. Where it makes a site's atoms differ, the largest is given. An NQR line leaves out the hyperfine field of that order, which would split it.", "The remaining notes are on the crystal's structure and ground state.", "In our tests on five chlorides and bromides, the gap in r²SCAN with a U was up to 1.5 eV too narrow.", "r²SCAN+U+rVV10 can choose the wrong magnetic order, or give one to a crystal that really has none.", "With a U, an order of the d orbitals can distort a crystal far more than it really does."], "caution": "Some of these results are doubtful; see the notes after them.", "structure": {"cell": {"a": 6.742, "b": 11.831, "c": 11.839, "alpha": 119.27, "beta": 90.18, "gamma": 106.04}, "sites": [["Rb", "2i", 0.2319, 0.4901, 0.2889], ["Ca", "1a", 0, 0, 0], ["Ca", "1f", 0.5, 0, 0.5], ["Fe", "2i", 0.1282, 0.2548, 0.7953], ["Fe", "2i", 0.3795, 0.7481, 0.7116], ["Br", "2i", 0.2356, 0.1709, 0.2564], ["Br", "2i", 0.2431, 0.4914, 0.9129], ["Br", "2i", 0.2434, 0.8208, 0.238], ["Br", "2i", 0.2438, 0.8208, 0.5709], ["Br", "2i", 0.2468, 0.1817, 0.5898], ["Br", "2i", 0.2486, 0.8233, 0.922], ["Br", "2i", 0.253, 0.5015, 0.59], ["Br", "2i", 0.274, 0.1798, 0.9184]], "relaxed_in": "r²SCAN+U+rVV10 (U = 2.5 eV on Fe)", "starting_structure": "a calculated one from the Alexandria database"}, "values": {"sites": {"Rb": {"Vzz_1e21_V_per_m2": -0.85, "asymmetry": 0.87, "isotope": "87Rb", "quadrupole_coupling_size_MHz": 2.76, "highest_NQR_line_MHz": 1.54}, "Ca1": {"Vzz_1e21_V_per_m2": 2.3, "asymmetry": 0.26, "isotope": "43Ca", "quadrupole_coupling_size_MHz": 2.27, "highest_NQR_line_MHz": 0.482}, "Ca2": {"Vzz_1e21_V_per_m2": -2.48, "asymmetry": 0.29, "isotope": "43Ca", "quadrupole_coupling_size_MHz": 2.45, "highest_NQR_line_MHz": 0.52}, "Fe1": {"Vzz_1e21_V_per_m2": -2.43, "asymmetry": 0.43}, "Fe2": {"Vzz_1e21_V_per_m2": 19.6, "asymmetry": 0.08}, "Br1": {"Vzz_1e21_V_per_m2": 14.8, "asymmetry": 0.37, "Vzz_axis": "towards a neighbouring Fe", "isotope": "79Br", "quadrupole_coupling_size_MHz": 111, "highest_NQR_line_MHz": 56.6}, "Br2": {"Vzz_1e21_V_per_m2": 20.7, "asymmetry": 0.03, "Vzz_axis": "towards a neighbouring Fe", "isotope": "79Br", "quadrupole_coupling_size_MHz": 154, "highest_NQR_line_MHz": 77.2}, "Br3": {"Vzz_1e21_V_per_m2": 21.9, "asymmetry": 0.2, "Vzz_axis": "towards a neighbouring Fe", "isotope": "79Br", "quadrupole_coupling_size_MHz": 164, "highest_NQR_line_MHz": 82.4}, "Br4": {"Vzz_1e21_V_per_m2": 15.7, "asymmetry": 0.21, "Vzz_axis": "towards a neighbouring Fe", "isotope": "79Br", "quadrupole_coupling_size_MHz": 117, "highest_NQR_line_MHz": 59.1}, "Br5": {"Vzz_1e21_V_per_m2": 21.6, "asymmetry": 0.17, "Vzz_axis": "towards a neighbouring Fe", "isotope": "79Br", "quadrupole_coupling_size_MHz": 162, "highest_NQR_line_MHz": 81.2}, "Br6": {"Vzz_1e21_V_per_m2": 15.7, "asymmetry": 0.15, "Vzz_axis": "towards a neighbouring Fe", "isotope": "79Br", "quadrupole_coupling_size_MHz": 117, "highest_NQR_line_MHz": 58.9}, "Br7": {"Vzz_1e21_V_per_m2": 15.7, "asymmetry": 0.15, "Vzz_axis": "towards a neighbouring Fe", "isotope": "79Br", "quadrupole_coupling_size_MHz": 117, "highest_NQR_line_MHz": 58.9}, "Br8": {"Vzz_1e21_V_per_m2": 21.8, "asymmetry": 0.22, "Vzz_axis": "towards a neighbouring Fe", "isotope": "79Br", "quadrupole_coupling_size_MHz": 163, "highest_NQR_line_MHz": 82.2}}}, "ground_state": {"method": "r²SCAN+U+rVV10", "program": "dft", "energy_above_hull_meV_per_atom": 55, "magnetic_order": "antiferromagnetic", "kind_of_order_is_decided_in_this_method": false}, "notes_on_the_results": {"notes": ["By Löwdin's projections, Br3's p orbital along the axis of Vzz holds 1.71 electrons, and the two across it 1.88 each on average; Br5's p orbital along the axis of Vzz holds 1.71 electrons, and the two across it 1.88 each on average; Br8's p orbital along the axis of Vzz holds 1.71 electrons, and the two across it 1.88 each on average. These counts move charge from anions to cations, so they compare only between sites with like neighbours, and to about 0.03 electron. In our tests an imbalance of under 0.2 electron followed the gradient poorly.", "Where the asymmetry is near 1, Vzz's sign and axis say little.", "The remaining notes are on the crystal's structure and ground state.", "The crystal's relaxation began in space group P-3 with 12 atoms in the primitive cell, and didn't keep that symmetry.", "The magnetic order is undecided, since the lowest states are too close to rank with confidence.", "Against the structure on which the magnetic orders were first compared, the lowest one's relaxation strains the crystal by up to 1.4% and shifts atoms by up to 0.53 Å.", "The electrons with a U may settle in several states, and this is the lowest that a search found in this cell."]}, "run_times": {"this_property": ["r²SCAN+U+rVV10 single point with electric field gradients (48 atoms, 48 k-points, spin-polarised): 8.1 min on 16 vCPUs (Intel Xeon).", "r²SCAN+U+rVV10 single point (48 atoms, 48 k-points, spin-polarised): 5.1 min on 32 vCPUs (Intel Xeon).", "Together these used 4.9 vCPU-hours."]}}